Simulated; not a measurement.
{"formula": "Pd3Sn", "space_group": "Pm-3m", "property": "optical response and colour of a metal", "method": {"name": "r²SCAN", "program": "dft", "known_error": "In our tests on 21 metals, its reflectance near 633 nm missed the measured one by 4 percentage points in the median, but by 19 to 28 in copper, TiN and AuAl₂, and in an earlier test by 38 in VN."}, "notes": ["The spectrum is that of independent particles, without local fields or spin–orbit coupling. The free electrons' damping isn't calculated, but taken as 0.1 eV. The transitions between bands are smeared by 0.1 eV, and their lifetimes, which would smooth peaks and dips, are left out.", "A reflectance is a flat surface's at normal incidence, and the colour is that of its mirror reflection in daylight. They and ε are means over polarisations. The film is free-standing and has that mean ε, and the sunlight is AM1.5G. The sphere is far smaller than the wavelength, and a value for a range is a mean over photon energy.", "The lowest plasmon is taken as the first energy at which ε₁ rises through zero with an ε₂ under 2, or under 5 if that zero is sharp. The strongest peak of energy loss can lie far higher. Over 8 eV ε₁ often grazes zero, so the plasmon can be many eV wide, and another zero could have counted. Its energy hasn't been tested against measurement."], "caution": "The crystal's structure or ground state is in some doubt; see the notes after the results.", "values": {"unscreened_plasma_energy_of_free_electrons_eV": 2.17, "lowest_plasmon_eV": 21.37, "interband_onset_eV": null, "reflectance_percent": {"450 nm": 63, "550 nm": 68, "633 nm": 70, "650 nm": 69}, "permittivity_at_633_nm": {"ε1": -13, "ε2": 36}, "interband_ε2": {"0.5 eV": 38, "0.75 eV": 42, "1 eV": 45, "1.25 eV": 62, "1.5 eV": 55, "2 eV": 34, "3 eV": 12, "5 eV": 5.7}, "plasmonic_quality_−ε1/ε2_at_633_nm": 0.37, "colour_CIELAB": {"L*": 86, "a*": 0, "b*": 4, "C*": 4}, "sunlight_absorbed_by_an_opaque_piece_percent": 34, "daylight_through_a_10_nm_film_percent": 16, "absorption_of_a_small_sphere_in_water_um2_per_um3": {"400 to 700 nm": 13, "700 to 1350 nm": 2.4}, "mean_interband_ε2_from_800_to_2500_nm": 49}, "structure": {"cell": {"a": 4.002}, "sites": [["Pd", "3c", 0, 0.5, 0.5], ["Sn", "1a", 0, 0, 0]], "relaxed_in": "r²SCAN", "starting_structure": "a measured one from the Crystallography Open Database"}, "ground_state": {"method": "r²SCAN", "program": "dft", "energy_above_hull_meV_per_atom": 0, "magnetic_order": "none"}, "notes_on_the_results": {"notes": ["The mean ε₁ first rises through zero at 0.24 eV, but with an ε₂ of 67 that is too damped to count as a plasmon. The lowest zero that is sharp, or has little loss, is the plasmon at 21.37 eV.", "Up to 8 eV, the mean ε₂ of the transitions between bands has a local peak of 61 at 1.3 eV. It is already over 1 at 0.3 eV, the lowest energy that is looked at, so no onset is given. A clear window, in which it stays under 1 just above the plasmon, is looked for only where the plasmon lies under 5 eV.", "The absorption of a small sphere of it in water has no strong, clear peak between 0.5 and 5 eV, but rises to 72 μm² per μm³ by 5 eV. The sphere's plasmon needs ε₁ near −3.5 and a small ε₂.", "The remaining notes are on the crystal's structure and ground state.", "Learned potentials relaxed some other structures of this formula and put them higher, and DFT didn't calculate them, so one may still be lower.", "Spin–orbit coupling takes the ground state's density of states at the Fermi level from 0.21 to 0.16 per eV per atom."]}, "run_times": {"this_property": ["r²SCAN single point with independent-particle optics (4 atoms, 11×11×11 k-mesh, 35 empty bands): 2.9 min on 4 vCPUs (Intel Xeon)."]}}